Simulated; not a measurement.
{"formula": "CoTiRuO6", "space_group": "P-31c", "property": "plasma frequency and Fermi velocity", "method": {"name": "r²SCAN+U (U = 2.3 eV on Co and 1.4 eV on Ti)", "program": "The DFT code and BoltzTraP2 26.3.1", "known_error": "In our tests on 28 metals, its plasma frequencies missed the measured ones by 13% in the median and were mostly too high, most of all in the magnets Fe and FeSn, at 1.7 and 2.6 times the measured."}, "notes": ["BoltzTraP2 interpolated the bands from 390 irreducible k-points. The sums over the Fermi surface are at 300 K, without spin–orbit coupling. The plasma frequency is Drude's, unscreened. All electrons are taken to have one mean free path λ, which isn't calculated. Correlations that make electrons heavier are left out.", "These figures depend on the U, and this method can leave a real Mott insulator metallic.", "These are the figures of the magnetic order that is given, and can change much with that order.", "The remaining notes are on the crystal's structure and ground state.", "r²SCAN+U can choose the wrong magnetic order, or give one to a crystal that really has none."], "caution": "Some of these results are doubtful; see the notes after them.", "structure": {"cell": {"a": 4.99, "c": 8.684}, "sites": [["Co", "2b", 0, 0, 0], ["Ti", "2c", "1/3", "2/3", 0.25], ["Ru", "2d", "2/3", "1/3", 0.25], ["O", "12i", 0.0043, 0.3495, 0.6294]], "relaxed_in": "r²SCAN+U (U = 2.3 eV on Co and 1.4 eV on Ti)", "starting_structure": "a calculated one from the Alexandria database"}, "values": {"plasma_frequency_eV": 1.14, "rms_fermi_velocity_1e5_m_per_s": 1.37, "resistivity_times_mean_free_path_1e-16_ohm_m2": 55.1, "lowest_plasma_frequency_eV": 0.99, "highest_plasma_frequency_eV": 1.4, "resistivity_times_mean_free_path_along_best_axis_1e-16_ohm_m2": 41.6, "resistivity_times_mean_free_path_along_worst_axis_1e-16_ohm_m2": 65.8, "spin_polarisation_of_current_percent": -100}, "ground_state": {"method": "r²SCAN+U", "program": "dft", "energy_above_hull_meV_per_atom": 95, "magnetic_order": "ferrimagnetic"}, "notes_on_the_results": {"notes": ["The plasma frequency is 0.99 eV in the ab plane and 1.40 along c, with a root mean square of 1.14.", "The resistivity times λ is 65.8 × 10⁻¹⁶ Ω m² in the ab plane and 41.6 along c, with a harmonic mean of 55.1.", "The mean plasma frequency is 0.00 eV for the majority spin and 1.14 eV for the minority spin, which add in squares. In these sums the two spins have 0.00 and 0.27 states per eV and atom. With one relaxation time, the current's spin polarisation is 100%, in favour of the minority spin.", "In this method it has few carriers, whose number rests on a slight overlap of the bands, so these figures are only rough.", "The remaining notes are on the crystal's structure and ground state.", "The Co and Ru ions lie on a symmetry axis and, by a rough count from the net moment, may have their d level partly filled, and no run started from a Jahn–Teller distortion that alternates from ion to ion. So r²SCAN+U could have missed a gap that needs such a distortion, or an order of the orbitals or charges.", "The crystal comes out as a metal with its U, which suits insulators: a U favours moments, and an order of charges or orbitals that would open a gap can be missed.", "The ground state leaves out spin–orbit coupling, which is strong on Ru, and can change or remove the moments, and with them the order and any gap."]}, "run_times": {"this_property": ["r²SCAN+U single point with band energies, 5 runs (18 atoms, 600 k-points, spin-polarised): from 22 s (bands at 72 k-points) to 91 s (bands at 320 k-points) on 16 vCPUs, summing to 4.7 min.", "BoltzTraP2, band interpolation and Boltzmann transport, 3 runs (18 atoms, 7 bands): from 3 s (72 irreducible k-points) to 4 s (390 irreducible k-points) on 4 vCPUs (AMD EPYC), summing to 10 s.", "Together these used 76 vCPU-minutes."]}}